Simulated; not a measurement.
{"formula": "Ca2Ge2Sb", "space_group": "P4/mbm", "property": "plasma frequency and Fermi velocity", "method": {"name": "r²SCAN+rVV10", "program": "The DFT code and BoltzTraP2 26.3.1", "known_error": "In our tests on 28 metals, its plasma frequencies missed the measured ones by 13% in the median and were mostly too high, most of all in the magnets Fe and FeSn, at 1.7 and 2.6 times the measured."}, "notes": ["BoltzTraP2 interpolated the bands from 224 irreducible k-points. The sums over the Fermi surface are at 300 K, without spin–orbit coupling. The plasma frequency is Drude's, unscreened. All electrons are taken to have one mean free path λ, which isn't calculated. Correlations that make electrons heavier are left out."], "structure": {"cell": {"a": 7.509, "c": 4.358}, "sites": [["Ca", "4g", 0.1786, 0.6786, 0], ["Ge", "4h", 0.3832, 0.8832, 0.5], ["Sb", "2b", 0, 0, 0.5]], "relaxed_in": "r²SCAN+rVV10", "starting_structure": "a calculated one from the Alexandria database"}, "values": {"plasma_frequency_eV": 3.88, "rms_fermi_velocity_1e5_m_per_s": 8.19, "resistivity_times_mean_free_path_1e-16_ohm_m2": 28.2, "lowest_plasma_frequency_eV": 3.72, "highest_plasma_frequency_eV": 4.18, "resistivity_times_mean_free_path_along_best_axis_1e-16_ohm_m2": 20.6, "resistivity_times_mean_free_path_along_worst_axis_1e-16_ohm_m2": 34.6}, "ground_state": {"method": "r²SCAN+rVV10", "program": "dft", "energy_above_hull_meV_per_atom": 109, "magnetic_order": "none"}, "notes_on_the_results": {"notes": ["The plasma frequency is 3.72 eV in the ab plane and 4.18 along c, with a root mean square of 3.88. On their own k-mesh, these sums have 0.21 states per eV and atom at the Fermi level.", "The resistivity times λ is 34.6 × 10⁻¹⁶ Ω m² in the ab plane and 20.6 along c, with a harmonic mean of 28.2."]}, "run_times": {"this_property": ["r²SCAN+rVV10 single point with band energies, 5 runs (10 atoms, 180 k-points): from 7 s (bands at 42 k-points) to 14 s (bands at 320 k-points) on 16 vCPUs (AMD EPYC), summing to 55 s.", "BoltzTraP2, band interpolation and Boltzmann transport, 3 runs (10 atoms, 6 bands): from 6 s (42 irreducible k-points) to 7 s (224 irreducible k-points) on 4 vCPUs (Intel Xeon), summing to 20 s.", "Together these used 16 vCPU-minutes."]}}